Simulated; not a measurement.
{"formula": "KYbS2", "space_group": "R-3m", "property": "magnetic moments under pressure", "method": {"name": "r²SCAN, from cells of slightly less and more volume with the shape and atoms relaxed, at 0 K", "program": "dft", "known_error": "In our tests of r²SCAN on three strongly magnetic metals, the net moment's fall with pressure was within 12% of the measured one in two of them, but three times too small in YFe₂, and in 29 crystals whose d ln m/d ln V was 1 or more, another meta-GGA found no magnetic order in half, and typically differed by a factor of two in the rest."}, "notes": ["The values leave out spin–orbit coupling.", "The remaining notes are on the crystal's structure and ground state.", "r²SCAN binds trivalent Yb too weakly, by about 0.6 eV for each Yb atom beyond its usual error, and divalent YbCl₂ by 0.4, in our tests against measurement. It also puts Yb's filled 4f levels too high, which narrows the gap of a compound of divalent Yb or closes it.", "r²SCAN can give a metal moments that are too large, or that the real one lacks, and can choose the wrong order."], "caution": "The crystal's structure or ground state is in some doubt; see the notes after the results.", "values": {"log_moment_slope_with_log_volume": -0.13, "hydrostatic_bulk_modulus_GPa": 45.0}, "structure": {"cell": {"a": 4.018, "c": 21.696}, "sites": [["K", "3a", 0, 0, 0], ["Yb", "3b", 0, 0, 0.5], ["S", "6c", 0, 0, 0.2327]], "relaxed_in": "r²SCAN", "starting_structure": "a measured one from the Crystallography Open Database"}, "ground_state": {"method": "r²SCAN", "program": "dft", "energy_above_hull_meV_per_atom": 0, "magnetic_order": "antiferromagnetic"}, "notes_on_the_results": {"notes": ["With 2% less and more volume (steps of 0.02 in ln V), and the shape and atoms relaxed, in the same magnetic order, the pressure changes by +0.94 and −0.86 GPa, which is a bulk modulus of 45.0 GPa. Each 1% of volume changes a by 0.30% and c by 0.39%.", "The integral of the spin density's size, which is 0.22 μB per atom, changes by +0.27% when squeezed and by −0.26% when stretched, so d ln m/d ln V is −0.13.", "The remaining notes are on the crystal's structure and ground state.", "With an open 4f shell on Yb, the crystal may really have a gap: in our tests r²SCAN left none in NaYbS₂, to which HSE06 gave 2.2 eV."]}, "run_times": {"this_property": ["r²SCAN relaxation in a fixed cell, 7 runs (16 atoms, 210 k-points, spin-polarised): from 2.4 min (2 steps) to 4.1 min (4 steps) on 16 vCPUs (AMD EPYC), summing to 23 min."]}}